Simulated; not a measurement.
{"formula": "Cs2Mg3ScF12", "space_group": "R-3m", "property": "magnetic ground state among collinear orders", "method": {"name": "r²SCAN", "program": "dft", "known_error": "On oxides and halides that come out as metals without a U in our tests, it told rightly whether a magnet has a net moment or is an antiferromagnet in 25 of 44, and gave moments to 32 of 38 that have no magnetic order. Its competing phases and elements may have used any of our builds. Put on one zero, their energies agreed within 0.13 meV per atom in nine of ten, but about one magnetic run in fifty ended in another state."}, "notes": ["The moments are spins alone, and a site's is that within a sphere whose radius is about 0.4 of its atom's shortest bond.", "A label such as F1 counts that element's sites, in the structure's order.", "r²SCAN can give a metal moments that are too large, or that the real one lacks, and can choose the wrong order."], "caution": "Some of these results are doubtful; see the notes after them.", "structure": {"cell": {"a": 7.348, "c": 18.318}, "sites": [["Cs", "6c", 0, 0, 0.3774], ["Mg", "9d", 0.5, 0, 0.5], ["Sc", "3a", 0, 0, 0], ["F", "18h", 0.1278, 0.8722, 0.1878], ["F", "18h", 0.1309, 0.8691, 0.9386]], "relaxed_in": "r²SCAN", "starting_structure": "a calculated one from the Alexandria database"}, "values": {"magnetic_order": "ferromagnetic", "kind_of_order_is_decided_in_this_method": false, "net_moment_μB_per_formula_unit": 1.0, "magnetisation_T": 0.041, "site_moments_μB": {"F1": 0.15}, "spin_polarisation_at_fermi_level_percent": -100, "whole_band_gap_of_the_insulating_spin_eV": 7.9, "list_of_orders": [{"order": "parallel spins", "energy_meV_per_magnetic_atom": 0}, {"order": "spins opposed in 1/3 of the F1–F1 pairs at 2.73 Å", "energy_meV_per_magnetic_atom": 5.2}, {"order": "no moments", "energy_meV_per_magnetic_atom": 21}]}, "ground_state": {"method": "r²SCAN", "program": "dft", "energy_above_hull_meV_per_atom": 30}, "notes_on_the_results": {"notes": ["By their coarse meshes of k-points, the list's energies can be several meV off.", "The polarisation is averaged over about 0.1 eV, and is negative since it favours the minority spin.", "The magnetic order is undecided, since a rougher run with opposed spins, which are slight within the atomic spheres, ended near or below parallel spins and wasn't followed up. The values are for the lowest of the other states.", "No state is clearly lower than this one, of those found from 12 collinear starts. The list's distances and energies, per magnetic atom, are from rougher runs with fewer k-points, on the structure relaxed from parallel spins. With the two compared states relaxed and with the full k-points, the best other state lies 4.2 meV per magnetic atom higher. One rougher run, whose opposed spins are slight within the atomic spheres, ended 0.2 meV per magnetic atom above parallel spins, and isn't counted among the other states. So parallel spins may lead by less or not at all. The atoms that count as magnetic here are half of the F.", "The ground state's Fermi level lies about 0.1 eV below a gap of about 7.5 eV, with 1 hole between them for every 18 atoms. It is a half-metal, with its gap in the majority spin. The crystal's carriers and moments are those of holes in its anions' p bands. A functional without exact exchange spreads such holes too far, and so can a hybrid on the same symmetric structure. A real crystal would probably trap them, on single anions or in bonds between two, and not be a magnetic metal."]}}